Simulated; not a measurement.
{"formula": "TiNbGa2", "space_group": "Amm2", "property": "plasma frequency and Fermi velocity", "method": {"name": "r²SCAN", "program": "The DFT code and BoltzTraP2 26.3.1", "known_error": "In our tests on 28 metals, its plasma frequencies missed the measured ones by 13% in the median and were mostly too high, most of all in the magnets Fe and FeSn, at 1.7 and 2.6 times the measured."}, "notes": ["BoltzTraP2 interpolated the bands from 516 irreducible k-points. The sums over the Fermi surface are at 300 K, without spin–orbit coupling. The plasma frequency is Drude's, unscreened. All electrons are taken to have one mean free path λ, which isn't calculated. Correlations that make electrons heavier are left out."], "structure": {"cell": {"a": 3.746, "b": 3.54, "c": 9.855}, "sites": [["Ti", "2a", 0, 0, 0], ["Nb", "2b", 0.5, 0, 0.3048], ["Ga", "2a", 0, 0, 0.7343], ["Ga", "2b", 0.5, 0, 0.5724]], "relaxed_in": "r²SCAN", "starting_structure": "a calculated one from the Alexandria database"}, "values": {"plasma_frequency_eV": 3.88, "rms_fermi_velocity_1e5_m_per_s": 4.03, "resistivity_times_mean_free_path_1e-16_ohm_m2": 13.7, "lowest_plasma_frequency_eV": 3.7, "highest_plasma_frequency_eV": 4.19, "resistivity_times_mean_free_path_along_best_axis_1e-16_ohm_m2": 12.0, "resistivity_times_mean_free_path_along_worst_axis_1e-16_ohm_m2": 14.8}, "ground_state": {"method": "r²SCAN", "program": "dft", "energy_above_hull_meV_per_atom": 37, "magnetic_order": "none"}, "notes_on_the_results": {"notes": ["The plasma frequency is 4.19 eV along a, 3.75 along b and 3.70 along c, with a root mean square of 3.88. On their own k-mesh, these sums have 0.58 states per eV and atom at the Fermi level.", "The resistivity times λ is 12.0 × 10⁻¹⁶ Ω m² along a, 14.6 along c and 14.8 along b, with a harmonic mean of 13.7."]}, "run_times": {"this_property": ["r²SCAN single point with band energies, 3 runs (4 atoms, 672 k-points): from 23 s (bands at 516 k-points) to 46 s (bands at 216 k-points) on 4 vCPUs (Intel Xeon), summing to 94 s.", "BoltzTraP2, band interpolation and Boltzmann transport, 2 runs (4 atoms, 4 bands): 3 s (216 irreducible k-points) and 5 s (516 irreducible k-points) on 4 vCPUs (AMD EPYC).", "Together these used 6.8 vCPU-minutes."]}}